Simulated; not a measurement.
{"formula": "Hg4CdAs2I4", "space_group": "P2_1", "property": "band gap", "method": {"name": "HSE06, without phonons or spin–orbit coupling, but for the values that name the coupling", "program": "dft", "known_error": "In our tests on 150 semiconductors to which it gave 1 to 4 eV, HSE06 missed the measured gap by 0.3 eV on average, and was up to about 1 eV too narrow in ionic ones."}, "notes": ["The change that spin–orbit coupling makes to the gap is from HSE06 made self-consistent with it.", "HSE06's band edges weren't searched for again with the coupling, so its gap with that may really be narrower.", "In our tests on 16 gaps under 4 eV, HSE06 with the coupling was 0.2 eV narrower than measured on average, and it can be 1 eV narrower in an ionic crystal."], "caution": "The crystal's structure or ground state is in some doubt; see the notes after the results.", "structure": {"cell": {"a": 7.933, "b": 12.98, "c": 8.115, "beta": 115.77}, "sites": [["Hg", "2a", 0.016, 0, 0.4411], ["Hg", "2a", 0.0357, 0.9616, 0.947], ["Hg", "2a", 0.1764, 0.2341, 0.8294], ["Hg", "2a", 0.4667, 0.4938, 0.0744], ["Cd", "2a", 0.4942, 0.7773, 0.4995], ["As", "2a", 0.1479, 0.4234, 0.8739], ["As", "2a", 0.1953, 0.0452, 0.7739], ["I", "2a", 0.1857, 0.1808, 0.2413], ["I", "2a", 0.1994, 0.7552, 0.5947], ["I", "2a", 0.3651, 0.752, 0.1238], ["I", "2a", 0.3795, 0.4846, 0.4457]], "relaxed_in": "r²SCAN+rVV10", "starting_structure": "a calculated one from the Materials Project"}, "values": {"band_gap_eV": 1.63, "gap_type": "direct", "valence_top_at": "Γ", "conduction_bottom_at": "Γ", "least_direct_gap_eV": 1.63, "band_gap_with_spin_orbit_eV": 1.48, "least_direct_gap_with_spin_orbit_eV": 1.48}, "ground_state": {"method": "r²SCAN+rVV10", "program": "dft", "energy_above_hull_meV_per_atom": 0, "band_gap_eV": 1.09, "band_gap_with_spin_orbit_eV": 0.97, "magnetic_order": "none"}, "notes_on_the_results": {"notes": ["The remaining notes are on the crystal's structure and ground state.", "The ground state's band edges weren't searched for again with spin–orbit coupling, so its gap with that may be too wide."]}, "run_times": {"this_property": ["HSE06 single point with band energies (22 atoms, 12 k-points, bands at 6 k-points): 35 s on 32 vCPUs (AMD EPYC).", "HSE06 single point (22 atoms, 8 k-points): 22 s on 32 vCPUs (AMD EPYC).", "HSE06+SOC single point (22 atoms, 8 k-points): 2.5 min on 32 vCPUs (AMD EPYC).", "Together these used 1.8 vCPU-hours."]}}